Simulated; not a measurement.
{"formula": "K3SnF9", "space_group": "C2/c", "property": "electric field gradients and quadrupole couplings", "method": {"name": "r²SCAN", "program": "dft", "known_error": "In our tests on 74 crystals, 83 quadrupole couplings of various elements lay typically 10% from the measured ones, and within 25% four times in five, though small ones can be far off."}, "notes": ["The gradients are for atoms at rest. Vzz is the tensor's principal value of largest size. A coupling is the size of eQVzz/h, for the isotope's tabulated quadrupole moment Q (Stone, IAEA, INDC(NDS)-0833, 2021). A site's number counts its element's sites in the structure's order.", "Spin–orbit coupling is left out, which can move the gradients at and beside Sn. In our tests it moved some heavy elements' by next to nothing, and Bi's in Bi₂Se₃ by over half.", "The remaining notes are on the crystal's structure and ground state.", "DFT overbinds the F₃⁻ ion. In our test of the free ion, F⁻ and F₂ bind by 1.03 eV in CCSD(T), but by 1.76 in r²SCAN and 1.24 in HSE06. So a crystal that holds it can seem more stable than it is, by about that difference for each ion. In our tests on three salts of Br₃⁻ and I₃⁻, which are measured from the solid halogens, r²SCAN and HSE06 differed by under 0.1 eV, against 0.6 to 0.7 for those of F₃⁻.", "The gap of a halide in r²SCAN is typically 25 to 35% too narrow, by our tests."], "caution": "Some of these results are doubtful; see the notes after them.", "structure": {"cell": {"a": 8.882, "b": 14.017, "c": 6.947, "beta": 93.3}, "sites": [["K", "4e", 0, 0.158, 0.25], ["K", "8f", 0.2179, 0.3931, 0.2053], ["Sn", "4e", 0, 0.6772, 0.25], ["F", "4a", 0, 0, 0], ["F", "4e", 0, 0.5371, 0.25], ["F", "4e", 0, 0.8182, 0.25], ["F", "8f", 0.0415, 0.3196, 0.4717], ["F", "8f", 0.1758, 0.0433, 0.4603], ["F", "8f", 0.2171, 0.3175, 0.8302]], "relaxed_in": "r²SCAN", "starting_structure": "a guess, made by putting other elements into another crystal's structure, and relaxing or resizing it with learned potentials"}, "values": {"sites": {"K1": {"Vzz_1e21_V_per_m2": -1.78, "asymmetry": 0.86, "Vzz_axis": "at 28° to its shortest bond (to F)", "isotope": "39K", "quadrupole_coupling_size_MHz": 2.6, "highest_NQR_line_MHz": 1.45}, "K2": {"Vzz_1e21_V_per_m2": 0.67, "asymmetry": 0.48, "Vzz_axis": "at 56° to its shortest bond (to F)", "isotope": "39K", "quadrupole_coupling_size_MHz": 0.98, "highest_NQR_line_MHz": 0.508}, "Sn": {"Vzz_1e21_V_per_m2": 3.1, "asymmetry": 0.56}, "F1": {"Vzz_1e21_V_per_m2": 56.4, "asymmetry": 0.03}, "F2": {"Vzz_1e21_V_per_m2": 11.8, "asymmetry": 0.05}, "F3": {"Vzz_1e21_V_per_m2": 10.3, "asymmetry": 0.03}, "F4": {"Vzz_1e21_V_per_m2": 10.5, "asymmetry": 0.03}, "F5": {"Vzz_1e21_V_per_m2": 30.3, "asymmetry": 0.01}, "F6": {"Vzz_1e21_V_per_m2": 10.9, "asymmetry": 0.14}}}, "ground_state": {"method": "r²SCAN", "program": "dft", "energy_above_hull_meV_per_atom": 0, "magnetic_order": "none"}, "notes_on_the_results": {"notes": ["Where the asymmetry is near 1, Vzz's sign and axis say little."]}, "run_times": {"this_property": ["r²SCAN single point with electric field gradients (26 atoms, 90 k-points): 15 s on 16 vCPUs (Intel Xeon)."]}}